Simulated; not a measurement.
{"formula": "C45H27EuO6", "space_group": "P1", "property": "magnetic ground state among collinear orders", "method": {"name": "r²SCAN+rVV10", "program": "dft", "known_error": "On compounds whose moments are Eu's in our tests, it told rightly whether a magnet has a net moment or is an antiferromagnet in 40 of 65, gave a net moment to 25 of the 51 antiferromagnets, and gave moments to all 6 that have no magnetic order. Its competing phases and elements may have used any of our builds. Put on one zero, their energies agreed within 0.13 meV per atom in nine of ten, but about one magnetic run in fifty ended in another state."}, "notes": ["The moments are spins alone, and a site's is that within a sphere whose radius is about 0.4 of its atom's shortest bond.", "The polarisation is averaged over about 0.1 eV.", "r²SCAN can make the volume of a compound of divalent Eu 5% too small. It also binds trivalent Eu too weakly, by about 0.6 eV for each Eu atom beyond its usual error, in our test against measurement."], "caution": "Some of these results are doubtful; see the notes after them.", "values": {"magnetic_order": "ferromagnetic", "kind_of_order_is_decided_in_this_method": false, "net_moment_μB_per_formula_unit": 6.03, "magnetisation_T": 0.087, "site_moments_μB": {"Eu": 6.18}, "spin_polarisation_at_fermi_level_percent": 64, "whole_band_gap_of_the_insulating_spin_eV": 1.94, "list_of_orders_from_another_structure_or_filling": [{"order": "parallel spins", "energy_meV_per_magnetic_atom": 0}, {"order": "spins opposed in none of the Eu–Eu pairs at 3.75 Å and all at 15.96 Å", "energy_meV_per_magnetic_atom": 0.0}, {"order": "spins opposed in all of the Eu–Eu pairs at 3.75 Å and all at 15.96 Å", "energy_meV_per_magnetic_atom": 7.4}]}, "structure": {"cell": {"a": 3.755, "b": 15.515, "c": 15.959, "alpha": 118.33, "beta": 94.35, "gamma": 94.98}, "sites": [["Eu", "1a", 0, 0, 0], ["H", "1a", 0.0936, 0.3734, 0.8032], ["H", "1a", 0.1019, 0.8633, 0.7422], ["H", "1a", 0.1242, 0.4325, 0.5064], ["H", "1a", 0.1384, 0.7209, 0.4388], ["H", "1a", 0.2001, 0.8002, 0.2465], ["H", "1a", 0.2275, 0.8443, 0.1192], ["H", "1a", 0.2782, 0.3186, 0.5642], ["H", "1a", 0.279, 0.1481, 0.5359], ["H", "1a", 0.3357, 0.6359, 0.2209], ["H", "1a", 0.3631, 0.442, 0.1749], ["H", "1a", 0.3649, 0.2712, 0.1408], ["H", "1a", 0.3911, 0.7413, 0.7756], ["H", "1a", 0.4323, 0.8767, 0.4524], ["H", "1a", 0.4982, 0.5149, 0.0644], ["H", "1a", 0.537, 0.6163, 0.6216], ["H", "1a", 0.5953, 0.4691, 0.901], ["H", "1a", 0.6307, 0.2216, 0.9424], ["H", "1a", 0.6598, 0.582, 0.3311], ["H", "1a", 0.6681, 0.4169, 0.7338], ["H", "1a", 0.671, 0.0337, 0.2578], ["H", "1a", 0.6787, 0.0501, 0.55], ["H", "1a", 0.6815, 0.4542, 0.6002], ["H", "1a", 0.919, 0.2252, 0.6453], ["H", "1a", 0.9516, 0.3708, 0.9515], ["H", "1a", 0.9567, 0.5487, 0.4544], ["H", "1a", 0.969, 0.7168, 0.5849], ["H", "1a", 0.972, 0.0062, 0.3828], ["C", "1a", 0.1044, 0.7847, 0.5913], ["C", "1a", 0.1449, 0.1617, 0.4817], ["C", "1a", 0.1469, 0.2562, 0.4973], ["C", "1a", 0.178, 0.8671, 0.6798], ["C", "1a", 0.1971, 0.7873, 0.5081], ["C", "1a", 0.2745, 0.7478, 0.178], ["C", "1a", 0.2877, 0.7724, 0.1065], ["C", "1a", 0.3006, 0.8226, 0.9521], ["C", "1a", 0.3498, 0.6541, 0.1633], ["C", "1a", 0.352, 0.9579, 0.6908], ["C", "1a", 0.3531, 0.0418, 0.8689], ["C", "1a", 0.3593, 0.8734, 0.5155], ["C", "1a", 0.3749, 0.7042, 0.0149], ["C", "1a", 0.3773, 0.7242, 0.9376], ["C", "1a", 0.4334, 0.0449, 0.7802], ["C", "1a", 0.4371, 0.5868, 0.0767], ["C", "1a", 0.4399, 0.9608, 0.6059], ["C", "1a", 0.4444, 0.6527, 0.8464], ["C", "1a", 0.4495, 0.6089, 0.0001], ["C", "1a", 0.4496, 0.6708, 0.767], ["C", "1a", 0.482, 0.1271, 0.1707], ["C", "1a", 0.4956, 0.331, 0.2092], ["C", "1a", 0.4969, 0.4269, 0.2283], ["C", "1a", 0.5272, 0.5589, 0.8337], ["C", "1a", 0.5298, 0.5398, 0.9107], ["C", "1a", 0.5323, 0.6007, 0.681], ["C", "1a", 0.5947, 0.134, 0.7879], ["C", "1a", 0.6049, 0.049, 0.6141], ["C", "1a", 0.6078, 0.4877, 0.7427], ["C", "1a", 0.6128, 0.5083, 0.6686], ["C", "1a", 0.6539, 0.2118, 0.2644], ["C", "1a", 0.66, 0.3088, 0.2788], ["C", "1a", 0.6635, 0.5065, 0.3174], ["C", "1a", 0.6836, 0.1353, 0.7024], ["C", "1a", 0.6929, 0.2219, 0.8775], ["C", "1a", 0.8024, 0.096, 0.3243], ["C", "1a", 0.8034, 0.1931, 0.3368], ["C", "1a", 0.8259, 0.4884, 0.3859], ["C", "1a", 0.8278, 0.3901, 0.3694], ["C", "1a", 0.8581, 0.2244, 0.7103], ["C", "1a", 0.8708, 0.3051, 0.8823], ["C", "1a", 0.9528, 0.3067, 0.7979], ["C", "1a", 0.9702, 0.081, 0.3944], ["C", "1a", 0.9803, 0.2751, 0.4257], ["C", "1a", 0.9885, 0.3709, 0.4395], ["O", "1a", 0.0432, 0.8271, 0.9], ["O", "1a", 0.1551, 0.099, 0.923], ["O", "1a", 0.2237, 0.069, 0.1687], ["O", "1a", 0.4802, 0.9772, 0.8865], ["O", "1a", 0.4907, 0.9013, 0.0193], ["O", "1a", 0.5936, 0.1167, 0.0929]], "relaxed_in": "r²SCAN+rVV10", "starting_structure": "a measured one from the Crystallography Open Database"}, "ground_state": {"method": "r²SCAN+rVV10", "program": "dft", "energy_above_hull_meV_per_atom": 173}, "notes_on_the_results": {"notes": ["By their coarse meshes of k-points, the list's energies can be several meV off.", "The runs in the list of orders had another structure, spin state or filling of the orbitals than the ground state, so their energies don't measure the coupling of its spins.", "The crystal's relaxation began in space group R3 with 79 atoms in the primitive cell, and didn't keep that symmetry.", "Its Eu has a moment of about 6 μB, which marks it as trivalent, or nearly so. The real trivalent ion has no moment in its ground state, since its orbital moment, which is left out here, cancels its spin. r²SCAN+rVV10 also puts its one empty majority-spin 4f level at or just above the Fermi level, which closes any real gap or makes it far too narrow.", "The magnetic order is undecided, since the lowest states are too close to rank with confidence. One of them has opposed spins and no net moment, and the values are for another.", "This is the lowest state found from 11 collinear starts. The list's distances and energies, per Eu, are from rougher runs with fewer k-points, on one structure close to the final one. With the two compared states relaxed and with the full k-points, the best other state lies within 0.1 meV per Eu of it.", "The starting structure's symmetry leaves electrons in a partly filled degenerate level, so strains that split it were tried too, and led to this state.", "Parallel spins gain 119 meV per Eu on leaving the crystal's symmetry, under which the electrons share a degenerate level's orbitals equally. That comes from filling some of those orbitals rather than others, together with the distortion, and mostly from the filling if the atoms hardly move.", "Spin–orbit coupling, which the search of orders leaves out, splits an f shell's levels by itself, so the real crystal may gain nothing by distorting.", "The ground state's Fermi level lies about 0.8 eV above a gap of about 0.4 eV, with 9 electrons between them for every 79 atoms, and less than 0.1 eV below a gap of about 1.8 eV, with 1 hole between them for every 79 atoms. A functional without exact exchange, or a high symmetry, can spread out a carrier that the real crystal traps. It is a half-metal, with its gap in the minority spin. The polarisation's average reaches an edge of that gap, so the polarisation isn't a half-metal's 100% in the other spin, and the crystal may only be near one. r²SCAN puts europium's filled 4f states too high, which often closes a gap, and then makes its magnetic order and spin polarisation unreliable. In that functional the crystal's electrons nearly fill whole bands, so the real one may well be a semiconductor.", "r²SCAN+rVV10 can choose the wrong magnetic order in a metal."]}}